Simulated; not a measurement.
{"formula": "ZnAu2F8", "space_group": "P2_1/c", "property": "lattice thermal conductivity", "of": {"temperature_K": 600}, "method": {"name": "the phonons' Boltzmann equation with three-phonon, four-phonon and isotope scattering, and wave-like tunnelling between branches, on forces from r²SCAN", "program": "The DFT code, phono3py 4.13 and FourPhonon 1.3, with our own scripts for the force constants", "known_error": "In our tests near 300 K, some in PBEsol, crystals that were too anharmonic for this method or had imaginary modes came out at 0.3 to 4 times the measured value."}, "notes": ["An element's sites are numbered in the order in which the structure lists them.", "Wavevectors q are in the reciprocal axes of the conventional cell.", "The values leave out spin–orbit coupling.", "The remaining notes are on the crystal's structure and ground state.", "In our tests on compounds of Rh, Ir, Pd, Pt or Au with oxygen or a halogen, the gap in r²SCAN was typically 30 to 50% narrower than HSE06's, which may itself be too wide."], "caution": "Some of these results are doubtful; see the notes after them.", "values": {"conductivity_W_per_m_K": null}, "structure": {"cell": {"a": 5.517, "b": 5.509, "c": 10.777, "beta": 109.73}, "sites": [["Zn", "2a", 0, 0, 0], ["Au", "4e", 0.3673, 0.2057, 0.3367], ["F", "4e", 0.0674, 0.1004, 0.1914], ["F", "4e", 0.1657, 0.2052, 0.4561], ["F", "4e", 0.329, 0.6902, 0.5199], ["F", "4e", 0.4357, 0.7006, 0.2783]], "relaxed_in": "r²SCAN", "starting_structure": "a measured one from the Crystallography Open Database"}, "ground_state": {"method": "r²SCAN", "program": "dft", "energy_above_hull_meV_per_atom": 0, "magnetic_order": "none"}, "notes_on_the_results": {"notes": ["The conductivity isn't settled, since at 600 K the calculated widths of its phonons are on average 11.3% of their frequencies, and we trust this perturbation theory only up to 8%. Without four-phonon scattering, whose calculated rates are unsure once they are so high, the mean width would be 6.9%. The fitted force constants give no imaginary phonon.", "The solution itself came to 0.85 W/(m K), as a mean over directions. That and the figures below may be far off, and count as no values. In our tests, crystals that were too anharmonic mostly came out at 0.4 to 0.9 times their measured conductivities, but CuI at 4 times. The force constants were fitted to the forces in 70 randomly displaced supercells, with Born charges found by perturbation theory with r²SCAN.", "By direction, the solution came to 1.11 W/(m K) along a, 0.43 along b and 0.97 along c, and its principal values are 0.43, 0.96 and 1.16. The lowest lies along b.", "The heat capacity is 2.81 MJ/(m³ K). In displacements as large as classical thermal motion's, the cubic forces are 25% of the harmonic ones. The strongest bonds set that figure, which says little of a loosely held atom. Over all the modes, most of which carry little heat, the phonons' widths are on average 11.3% of their frequencies, and would be 6.9% without four-phonon scattering. Four-phonon collisions make 33% of the scattering of those that carry the heat.", "Half of the heat is carried by phonons below 32 cm⁻¹, and nine tenths below 167, in a spectrum that reaches 642 and whose widest gap runs from 363 to 520. Half is carried by free paths of over 4.3 nm, in modes that hold 1.0% of the heat capacity. Half is carried by phonons that are faster than 1.4 km/s, and half by those that live longer than 2.8 ps. These medians follow whichever modes still carry the heat, so more scattering can raise them. Those figures are of the mean over directions. In the worst one, half of the heat is carried by modes that hold 0.49% of the heat capacity, and the carriers' velocities have a median component that way of 0.83 km/s, and their lifetimes a median of 3.2 ps. In the best, those are 1.0%, 1.2 km/s and 2.3 ps.", "By frequency, in steps of 50 cm⁻¹ from zero, the shares of the heat are 71, 15, 4, 2, 2 and 3%, with 4% above 300. By branch, counted from the lowest at each wavevector, the first 6 carry 20, 30, 14, 6, 4 and 3%, and the other 60 together 23%.", "These are the 8 modes with the largest shares of the heat on this mesh of 245 wavevectors, each with its number of equivalent wavevectors, its frequency, speed and lifetime, and their joint share: branch 2 at q = (0, 0, 1/5), ×2, 13 cm⁻¹, 2.5 km/s, 20 ps, 4.5%; branch 2 at q = (1/7, 0, −1/5), ×2, 17 cm⁻¹, 2.0 km/s, 14 ps, 2.9%; branch 2 at q = (1/7, 0, 0), ×2, 19 cm⁻¹, 2.2 km/s, 11 ps, 2.9%; branch 2 at q = (1/7, 1/7, 0), ×4, 22 cm⁻¹, 2.0 km/s, 8.4 ps, 2.9%; branch 2 at q = (0, 1/7, 1/5), ×4, 17 cm⁻¹, 1.7 km/s, 8.4 ps, 2.1%; branch 1 at q = (0, 0, 1/5), ×2, 12 cm⁻¹, 1.7 km/s, 18 ps, 1.8%; branch 2 at q = (1/7, 1/7, −1/5), ×4, 21 cm⁻¹, 1.6 km/s, 8.6 ps, 1.8%; branch 2 at q = (0, 1/7, 0), ×2, 14 cm⁻¹, 1.5 km/s, 14 ps, 1.7%. The modes nearest Γ also stand for the longer waves that the mesh misses, so their shares, and those of the lowest frequencies, depend on the mesh. The four-phonon rates are sampled at random, so the lifetime and share of a mode that is scattered mostly that way can be far off.", "It would be 28% higher without four-phonon scattering, the same with one isotope of each element, and the same by relaxation times, which treat every collision as resisting the flow. Tunnelling between modes gives 52% of it, or 0.45 W/(m K), which is left out of the shares of the heat above. Our own correction for the longest sound waves, which phono3py's mesh samples poorly, gives 7% of the conductivity. In grains of 100 nm, whose walls scatter every phonon, it is 0.82 W/(m K), or 96% as much. That includes 0.45 W/(m K) of tunnelling, which was calculated again with the walls' scattering added to the modes' widths. Of the heat in those grains, tunnelling aside, half is carried below 35 cm⁻¹ and nine tenths below 179, and the lowest three branches carry 61%. With tunnelling, the conductivity within such a grain is 1.06 W/(m K) along a, 0.42 along b and 0.92 along c. Tunnelling isn't calculated again for the mean values without four-phonon scattering and with one isotope of each element, but is held at 0.45 W/(m K).", "By the fitted force constants, the lowest optical mode at Γ is 33 cm⁻¹, with 70% of its kinetic energy on Au and 30% on F (16% on F4); and the lowest mode of the waves that double the cell, at q = (0, 0, 1/2), is 25 cm⁻¹, moving the atoms mostly along b, with 67% of its kinetic energy on Au and 27% on F. Under 40 cm⁻¹ the fit can be off by tens of cm⁻¹, and can hide a weak instability. A mode can be low because its atoms are heavy, so these shares needn't show which atom is held most loosely.", "At 600 K its phonons are strongly damped. Heat then also shifts their frequencies, which is left out, and can change the value by a third or more.", "A separate calculation of its harmonic spectrum, by frozen waves, found no imaginary mode at its own wavevectors.", "The remaining notes are on the crystal's structure and ground state.", "Learned potentials relaxed some other structures of this formula and put them higher, and DFT didn't calculate them, so one may still be lower."]}, "run_times": {"this_property": ["Drawing of randomly displaced supercells: 2 s on 4 vCPUs (AMD EPYC).", "r²SCAN single point, 24 runs: from 15 s (66 atoms, 2 k-points) to 48 s (88 atoms, 2 k-points) on 4 vCPUs, summing to 11 min.", "r²SCAN single point, 50 runs: from 7 s (88 atoms, 4 k-points) to 40 s (110 atoms, 2×2×2 k-mesh) on 16 vCPUs (AMD EPYC), summing to 14 min.", "r²SCAN DFPT permittivity and Born charges with their ground state (22 atoms, 48 k-points, further k-points of its own for the field's response): 40 s on 16 vCPUs (AMD EPYC).", "phono3py and FourPhonon, phonon Boltzmann transport with three-phonon scattering and randomly sampled four-phonon processes, after a fit of force constants to given forces (22 atoms, 245 three-phonon q-points): 5.5 min on 16 vCPUs (AMD EPYC).", "Together these used 6.1 vCPU-hours."]}}